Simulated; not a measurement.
{"formula": "TiPdCuAu", "space_group": "I-4m2", "property": "magnetic ground state among collinear orders", "method": {"name": "r²SCAN", "program": "dft", "known_error": "On metals with no moment on V to Ni or in an f shell in our tests, it told rightly whether a magnet has a net moment or is an antiferromagnet in 4 of 7, gave moments to 7 of 18 that have no magnetic order, and made weak magnets' moments several times too large. Its competing phases and elements may have used any of our builds. Put on one zero, their energies agreed within 0.13 meV per atom in nine of ten, but about one magnetic run in fifty ended in another state."}, "notes": ["The moments are spins alone, and a site's is that within a sphere whose radius is about 0.4 of its atom's shortest bond.", "The values with spin–orbit coupling rest on a further run, with no atom moved and the spins started along c. All the others leave it out.", "The polarisation is averaged over about 0.1 eV.", "r²SCAN can give a metal moments that are too large, or that the real one lacks, and can choose the wrong order."], "caution": "Some of these results are doubtful; see the notes after them.", "values": {"magnetic_order": "ferromagnetic", "kind_of_order_is_decided_in_this_method": false, "net_moment_μB_per_formula_unit": 0.63, "magnetisation_T": 0.12, "site_moments_μB": {"Ti": 0.46, "Cu": 0.04}, "spin_polarisation_at_fermi_level_percent": 29, "with_spin_orbit": {"sizes_of_spin_moments_μB": {"Ti": 0.45}, "net_spin_moment_μB_per_formula_unit": 0.63}, "without_it_on_the_same_k_points": {"sizes_of_spin_moments_μB": {"Ti": 0.46}, "net_spin_moment_μB_per_formula_unit": 0.64}, "list_of_orders": [{"order": "parallel spins", "energy_meV_per_magnetic_atom": 0}, {"order": "spins opposed in none of the Ti–Ti pairs at 3.80 Å and all at 4.91 Å", "energy_meV_per_magnetic_atom": 2.5}, {"order": "spins opposed in all of the Ti–Ti pairs at 3.80 Å and half at 4.91 Å", "energy_meV_per_magnetic_atom": 12.8}, {"order": "spins opposed in 1/4 of the Ti–Ti pairs at 3.80 Å and 1/4 at 4.91 Å", "energy_meV_per_magnetic_atom": 28}]}, "structure": {"cell": {"a": 3.797, "c": 8.218}, "sites": [["Ti", "2a", 0, 0, 0], ["Pd", "2b", 0, 0, 0.5], ["Cu", "2c", 0, 0.5, 0.25], ["Au", "2d", 0, 0.5, 0.75]], "relaxed_in": "r²SCAN", "starting_structure": "a calculated one from the Alexandria database"}, "ground_state": {"method": "r²SCAN", "program": "dft", "energy_above_hull_meV_per_atom": 84}, "notes_on_the_results": {"notes": ["By their coarse meshes of k-points, the list's energies can be several meV off.", "The magnetic order is undecided, since the lowest states are too close to rank with confidence. One of them has opposed spins and no net moment, and the values are for another.", "This is the lowest state found from six collinear starts. The list's distances and energies, per Ti, are from rougher runs with fewer k-points, on the structure relaxed from parallel spins. With the full k-points, and relaxed only where that promised a gain, the best other state lies 3.9 meV per Ti higher. The list leaves out the state without moments, which lies at +45."]}}